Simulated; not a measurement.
{"formula": "Zn2V3O8", "space_group": "P6_3mc", "property": "dielectric response", "method": {"name": "r²SCAN+U (U = 1 eV on V) finite displacements for the vibrations and the Born charges, by forces and Berry phases, and HSE06 perturbation theory for the electronic permittivity, at 0 K, in its magnetic order", "program": "dft", "known_error": "In our tests of this method on magnetic insulators in which HSE06 gave a value, most of them with a U, the electronic permittivity was typically 5% from the measured one (12 crystals, whose mean errors reached 10%), and the static one typically 7% (15, many measured at room temperature, whose mean errors reached 21%)."}, "notes": ["Perturbation theory here doesn't take r²SCAN with spin, so the electronic permittivity is HSE06's, on the same structure.", "The indices and the reflectance, at normal incidence, hold well below the gap and above the vibrations, and the polarisability is by Clausius and Mossotti's relation. A single permittivity is a mean over directions, and the single index and the reflectance follow from the mean electronic permittivity. The principal indices are listed lowest first, and the birefringence is their spread.", "Tensors have x along a and y in the plane of a and b, and a Born tensor is that of the atom at its site's listed position, with a row for each direction of the field. An element's sites are numbered in the structure's order.", "The listed frequencies are harmonic, at Γ and transverse, with each degenerate set given once, and a negative one is imaginary. Stability away from Γ wasn't calculated.", "The remaining notes are on the crystal's structure and ground state.", "r²SCAN+U can choose the wrong magnetic order, or give one to a crystal that really has none.", "A U can give moments to a compound with one d electron that really has none, as it does the metal SrVO₃, and VO₂, whose ions really pair."], "caution": "Some of these results are doubtful; see the notes after them.", "structure": {"cell": {"a": 5.806, "c": 9.385}, "sites": [["Zn", "2b", "1/3", "2/3", 0], ["Zn", "2b", "1/3", "2/3", 0.3998], ["V", "6c", 0.161, 0.839, 0.6813], ["O", "2a", 0, 0, 0.0689], ["O", "2b", "1/3", "2/3", 0.791], ["O", "6c", 0.1632, 0.8368, 0.2792], ["O", "6c", 0.4832, 0.5168, 0.5624]], "relaxed_in": "r²SCAN+U (U = 1 eV on V)", "starting_structure": "a calculated one from the Materials Project"}, "values": {"static_permittivity": null, "electronic_permittivity": 5.22, "ionic_permittivity": null, "refractive_index": 2.28, "principal_refractive_indices": [1.984, 2.42, 2.42], "birefringence": 0.436, "reflectance_below_the_gap": 0.153, "electronic_polarisability_Å3_per_formula_unit": 19.1, "static_permittivity_tensor": null, "electronic_permittivity_tensor": [[5.86, 0, 0], [0, 5.86, 0], [0, 0, 3.94]], "born_charges_e": [{"site": "Zn1", "mean": 2.31, "tensor": [[2.22, 0, 0], [0, 2.22, 0], [0, 0, 2.49]]}, {"site": "Zn2", "mean": 2.76, "tensor": [[2.42, 0, 0], [0, 2.42, 0], [0, 0, 3.45]]}, {"site": "V", "mean": 4.7, "tensor": [[6.11, -0.52, -1.11], [-0.52, 5.52, 0.64], [-0.52, 0.3, 2.47]]}, {"site": "O1", "mean": -1.75, "tensor": [[-2.21, 0, 0], [0, -2.21, 0], [0, 0, -0.83]]}, {"site": "O2", "mean": -2.67, "tensor": [[-3.06, 0, 0], [0, -3.06, 0], [0, 0, -1.9]]}, {"site": "O3", "mean": -2.25, "tensor": [[-2.28, -0.57, -0.65], [-0.57, -2.94, 0.37], [-0.54, 0.31, -1.52]]}, {"site": "O4", "mean": -2.67, "tensor": [[-2.59, -0.7, 0.28], [-0.7, -3.4, -0.16], [0.29, -0.17, -2.02]]}], "infrared_active_frequencies_cm-1": [135, 157, 171, 196, 219, 249, 292, 328, 339, 380, 437, 440, 478, 481, 501, 564, 602, 637, 643, 665, 709], "permittivity_that_each_adds": null, "other_optical_frequencies_cm-1": [-471, -466, 72, 89, 90, 124, 148, 156, 191, 200, 222, 246, 313, 335, 340, 356, 366, 380, 433, 438, 476, 507, 509, 592, 596, 635, 648, 692, 743], "highest_polar_longitudinal_frequency_cm-1": 750}, "ground_state": {"method": "r²SCAN+U", "program": "dft", "energy_above_hull_meV_per_atom": 35, "magnetic_order": "ferromagnetic", "kind_of_order_is_decided_in_this_method": false}, "notes_on_the_results": {"notes": ["The static permittivity is too unsure to count as a result. A vibration at Γ is imaginary, at 471i cm⁻¹, so in r²SCAN+U the crystal would distort, unless zero-point motion or heat holds it. The ions' response holds only at a minimum. Moving the atoms along the vibration at 471i cm⁻¹ would lower the space group to P6_3. As calculated, the static permittivity would be 40.7 in the plane of a and b and 10.2 along c, with a mean of 30.5.", "The lowest optical vibration's kinetic energy is 95% O, and the highest one's 77% O and 23% V.", "By site, the lowest vibration's kinetic energy is 68% O3 and 27% O4.", "Where the gap without exact exchange is narrow or closed, as it is here, HSE06's electronic permittivity can be far off.", "For comparison, the crystal was relaxed again and calculated wholly in PBEsol, with a U of 2.4 eV on V. Its volume there is 0.4% smaller. Its gap on the k-mesh is then 0.87 eV. That gives a mean electronic permittivity of 7.41 and no firm static one, with the lowest vibration at 528i cm⁻¹. That relaxation, and any run in PBEsol with phonons or Berry phases, count in this record's times, but not in its values.", "The remaining notes are on the crystal's structure and ground state.", "Another structure of this formula, one from the Materials Project in space group P31c, lies 7 meV per atom below the crystal.", "The magnetic order is undecided, since the lowest states are too close to rank with confidence."]}, "run_times": {"this_property": ["r²SCAN+U finite-difference Γ-point phonons with their ground state (26 atoms, 108 k-points, spin-polarised): 14 min on 16 vCPUs (Intel Xeon).", "r²SCAN+U single point with Berry-phase polarisation, 21 runs (26 atoms, 196 k-points, spin-polarised): 15 s to 2.5 min each on 16 vCPUs, summing to 26 min.", "HSE06 single point (26 atoms, 48 k-points, spin-polarised): 2.7 min on 16 vCPUs (AMD EPYC).", "HSE06 DFPT permittivity and Born charges with their ground state (26 atoms, 48 k-points, further k-points of its own for the field's response, spin-polarised): 13 min on 32 vCPUs (Intel Xeon).", "PBEsol+U single point, 4 runs (26 atoms, spin-polarised): from 20 s (48 k-points) to 1.8 min (196 k-points) on 4 vCPUs (Intel Xeon), summing to 3.6 min.", "PBEsol+U search for the lowest filling of the orbitals (26 atoms, 18 k-points, spin-polarised, light settings): 1.8 min on 4 vCPUs (Intel Xeon 6975P-C).", "PBEsol+U relaxation (26 atoms, 75 k-points, spin-polarised, 6 steps): 62 s on 4 vCPUs (Intel Xeon Platinum 8488C).", "PBEsol+U single point with band energies, 3 runs (26 atoms, 196 k-points, spin-polarised): from 60 s (bands at 28 k-points) to 3.3 min (bands at 61 k-points) on 4 vCPUs (Intel Xeon), summing to 5.4 min.", "PBEsol+U single point with band energies (26 atoms, 196 k-points, bands at 23 k-points, spin-polarised): 16 s on 16 vCPUs (AMD EPYC).", "PBEsol+U DFPT Γ-point phonons, permittivity and Born charges with their ground state (26 atoms, 108 k-points, further k-points of its own for the field's response, spin-polarised): 6.5 min on 16 vCPUs (AMD EPYC).", "Together these used 21 vCPU-hours."]}}